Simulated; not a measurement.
{"formula": "C19H14FeNO3Re", "space_group": "P-1", "property": "relaxed structure and formation energy", "method": {"name": "r²SCAN+rVV10", "program": "dft", "known_error": "On molecular and organic crystals with hydrogen in our tests, none with a Hubbard U, it put 14 formation energies 0.1 eV per atom below their measured enthalpies, and made volumes 5% too small, on average. Its competing phases and elements may have used any of our builds. Put on one zero, their energies agreed within 0.13 meV per atom in nine of ten, but about one magnetic run in fifty ended in another state."}, "notes": ["The values with spin–orbit coupling rest on a further run, with no atom moved. All the others leave it out.", "The hull is built from a list of measured and predicted phases of these elements, in the same method. Most of those were relaxed by a learned potential and then loosely by DFT, which in a few left the potential's cell as it was.", "In our tests the cohesive energies of 22 transition metals missed by 0.4 eV per atom on average, and a compound carries its elements' errors in proportion.", "The formation energy leaves out zero-point energy, which matters with so much hydrogen.", "The cohesive energy is relative to free atoms, and not to free molecules.", "An organic compound can lie far above the hull and still keep, since its bonds change only over high barriers.", "The groups are judged by their atoms' distances, and leave out bonds to metals.", "A label such as H1 counts that element's sites, in the structure's order.", "Our list of phases has no other structure of this formula, so none was compared."], "caution": "Some of these results are doubtful; see the notes after them.", "structure": {"cell": {"a": 7.686, "b": 9.836, "c": 11.281, "alpha": 98.7, "beta": 104.98, "gamma": 98.35}, "sites": [["N", "2i", 0.2043, 0.4172, 0.4961], ["H", "2i", 0.0283, 0.7009, 0.4789], ["H", "2i", 0.0855, 0.7727, 0.9823], ["H", "2i", 0.1093, 0.3513, 0.7235], ["H", "2i", 0.1639, 0.3691, 0.2343], ["H", "2i", 0.1607, 0.5752, 0.1114], ["H", "2i", 0.2228, 0.6035, 0.3622], ["H", "2i", 0.2968, 0.8593, 0.6728], ["H", "2i", 0.3508, 0.5048, 0.9334], ["H", "2i", 0.3648, 0.9164, 0.9232], ["H", "2i", 0.3388, 0.1118, 0.7052], ["H", "2i", 0.3947, 0.3264, 0.1292], ["H", "2i", 0.4365, 0.7488, 0.0704], ["H", "2i", 0.4724, 0.1997, 0.5263], ["H", "2i", 0.4757, 0.3795, 0.3839], ["Re", "2i", 0.0133, 0.0626, 0.2241], ["Fe", "2i", 0.4807, 0.3968, 0.7357], ["C", "2i", 0.0343, 0.7266, 0.6739], ["C", "2i", 0.0358, 0.3005, 0.2248], ["C", "2i", 0.0495, 0.332, 0.4582], ["C", "2i", 0.0957, 0.7742, 0.889], ["C", "2i", 0.0984, 0.1224, 0.8651], ["C", "2i", 0.1128, 0.9929, 0.3712], ["C", "2i", 0.208, 0.8211, 0.7255], ["C", "2i", 0.2269, 0.048, 0.1716], ["C", "2i", 0.2247, 0.4308, 0.7276], ["C", "2i", 0.2444, 0.8494, 0.8576], ["C", "2i", 0.2713, 0.6476, 0.1823], ["C", "2i", 0.2805, 0.4705, 0.6232], ["C", "2i", 0.3019, 0.6639, 0.3147], ["C", "2i", 0.3529, 0.5124, 0.8392], ["C", "2i", 0.4169, 0.7395, 0.1605], ["C", "2i", 0.4458, 0.5754, 0.6725], ["C", "2i", 0.4648, 0.7669, 0.374], ["C", "2i", 0.464, 0.1865, 0.7208], ["C", "2i", 0.4887, 0.6014, 0.8055], ["O", "2i", 0.1731, 0.2325, 0.9236], ["O", "2i", 0.1715, 0.9554, 0.4632], ["O", "2i", 0.3553, 0.0465, 0.136]], "relaxed_in": "r²SCAN+rVV10", "before_relaxation": {"source": "a measured one from the Crystallography Open Database", "space_group": "P-1", "cell": {"a": 7.754, "b": 10.003, "c": 11.406, "alpha": 99.3, "beta": 104.9, "gamma": 98.36}, "sites": [["N", "2i", 0.2025, 0.4164, 0.4968], ["H", "2i", 0.0028, 0.6979, 0.4818], ["H", "2i", 0.091, 0.7689, 0.969], ["H", "2i", 0.1205, 0.3606, 0.7227], ["H", "2i", 0.146, 0.3645, 0.2352], ["H", "2i", 0.1687, 0.5847, 0.1223], ["H", "2i", 0.2264, 0.6126, 0.3586], ["H", "2i", 0.2886, 0.8531, 0.6764], ["H", "2i", 0.3515, 0.5067, 0.9231], ["H", "2i", 0.3571, 0.903, 0.9135], ["H", "2i", 0.3585, 0.1184, 0.704], ["H", "2i", 0.4081, 0.3342, 0.1371], ["H", "2i", 0.4248, 0.75, 0.0833], ["H", "2i", 0.4819, 0.2039, 0.5347], ["H", "2i", 0.4884, 0.3815, 0.3758], ["Re", "2i", 0.0118, 0.0655, 0.225], ["Fe", "2i", 0.4821, 0.3966, 0.7351], ["C", "2i", 0.0335, 0.7289, 0.6718], ["C", "2i", 0.0348, 0.2991, 0.2281], ["C", "2i", 0.0525, 0.3291, 0.4603], ["C", "2i", 0.0963, 0.7749, 0.885], ["C", "2i", 0.0972, 0.1191, 0.8651], ["C", "2i", 0.1116, 0.995, 0.3696], ["C", "2i", 0.2061, 0.8217, 0.723], ["C", "2i", 0.2256, 0.0499, 0.173], ["C", "2i", 0.2262, 0.4304, 0.7277], ["C", "2i", 0.2437, 0.8491, 0.8541], ["C", "2i", 0.27, 0.6479, 0.1862], ["C", "2i", 0.2807, 0.469, 0.6244], ["C", "2i", 0.3019, 0.6631, 0.3168], ["C", "2i", 0.3536, 0.5117, 0.8384], ["C", "2i", 0.4117, 0.739, 0.1646], ["C", "2i", 0.443, 0.5733, 0.673], ["C", "2i", 0.4628, 0.7648, 0.3756], ["C", "2i", 0.4684, 0.1881, 0.7178], ["C", "2i", 0.4869, 0.5998, 0.8051], ["O", "2i", 0.168, 0.228, 0.9217], ["O", "2i", 0.17, 0.9565, 0.4585], ["O", "2i", 0.3524, 0.0464, 0.1391]]}}, "values": {"formation_energy_eV_per_atom": -0.088, "energy_above_hull_meV_per_atom": 256, "cohesive_energy_eV_per_atom": 5.36, "band_gap_eV": 1.96, "gap_is_direct": false, "least_direct_gap_eV": 1.97, "density_g_per_cm3": 2.27, "volume_Å3_per_atom": 10.24, "magnetic_order": "none", "formation_energy_with_spin_orbit_eV_per_atom": -0.085, "band_gap_with_spin_orbit_eV": 1.94, "least_direct_gap_with_spin_orbit_eV": 1.94, "covalent_groups_of_non_metals_per_formula_unit": {"C11H9N": 1, "C5H5": 1, "CO": 3}, "dimensions_of_bonding": 0, "is_polar": false, "nearest_neighbours_Å": {"H–C": 1.08, "C–O": 1.16, "N–C": 1.28, "C–C": 1.42, "Re–C": 1.9, "Fe–C": 2.02}, "neighbours": {"N": "2 C at 1.28 and 1.39 Å (119° apart)", "H1, H2, H3, H4, H5, H6, H7, H8, H9, H10, H11, H12, H13 and H14": "1 C at 1.08 to 1.09 Å", "Re": "8 C (3 at 1.90 to 1.91 and 5 at 2.31 to 2.34 Å)", "Fe": "10 C (4 at 2.02, 4 at 2.03 and 2 at 2.04 Å)", "C1": "3 C (2 at 1.43 and 1 at 1.45 Å) and 1 Re at 2.34 Å", "C2, C4, C7 and C10": "1 H at 1.08 Å, 2 C at 1.42 to 1.43 Å (C–C–C 108 to 109°) and 1 Re at 2.31 to 2.32 Å", "C3": "1 H at 1.09 Å, 1 N at 1.28 Å and 1 C at 1.45 Å (N–C–C 121°)", "C5, C6 and C8": "1 O at 1.16 Å and 1 Re at 1.90 to 1.91 Å (O–C–Re 176 to 177°)", "C9, C11, C13, C14, C15, C16, C17, C18 and C19": "1 H at 1.08 Å, 2 C at 1.42 to 1.44 Å (C–C–C 108°) and 1 Fe at 2.02 to 2.04 Å", "C12": "1 N at 1.39 Å, 2 C at 1.44 Å and 1 Fe at 2.02 Å", "O1, O2 and O3": "1 C at 1.16 Å"}, "lowest_mixture_of_other_formulas": [{"formula": "C", "share_of_atoms": 0.425}, {"formula": "CH4", "space_group": "I-43m", "share_of_atoms": 0.246, "formation_energy_eV_per_atom": -0.258, "structure_is_from": "the Materials Project"}, {"formula": "NH3·H2O", "space_group": "Pbca", "share_of_atoms": 0.179, "formation_energy_eV_per_atom": -0.675}, {"formula": "Fe3O4", "space_group": "Fd-3m", "share_of_atoms": 0.06, "formation_energy_eV_per_atom": -1.677, "structure_is_from": "the Materials Project"}, {"formula": "H2O", "space_group": "R-3", "share_of_atoms": 0.051, "formation_energy_eV_per_atom": -1.067, "structure_is_from": "the Materials Project"}, {"formula": "Re2C", "space_group": "P6_3/mmc", "share_of_atoms": 0.038, "formation_energy_eV_per_atom": -0.104, "structure_is_from": "the Materials Project"}], "energy_above_that_mixture_meV_per_atom": 256}, "measured": ["Measured at 100 K: a = 7.754 Å, b = 10.003 Å, c = 11.406 Å, α = 99.30°, β = 104.90° and γ = 98.36° (Oyarzo et al., Dalton transactions, 2018; COD 7045086). The relaxed volume is 3.4% smaller. In the measured cell, the relaxed fractional coordinates put every atom but H within 0.07 Å of its measured place, and every H within 0.21 Å. A measured place of H is often rough, above all where it was found with X-rays, which hardly see H and put it too near the atom that it is bonded to."], "notes_on_the_results": {"notes": ["DFT reaches this structure both by itself and after a learned potential has taken the relaxation's first steps. No distortion of lower symmetry was looked for, except any that an order of spins or orbitals brings, so the crystal may be unstable against one.", "The strongest bonds, judged by their lengths, form separate ReFeC₁₉O₃NH₁₄ groups, and the shortest contact between those is H–O at 2.41 Å. Between atoms other than H it is C–O at 3.08 Å.", "The formation energy is relative to N₂ molecules, H₂ molecules, hcp Re, ferromagnetic bcc Fe, graphite and O₂ molecules.", "No moments survive from a start with parallel spins.", "The band gap is indirect, from the zone-boundary point k = (0.5, 0, −0.5) to a point near k = (−0.2, 0.2, 0.53). The least direct gap lies at the zone-boundary point k = (0.5, 0, 0). Here k is in the reciprocal axes of the conventional cell.", "In our tests on crystals of molecules, so narrow a gap in r²SCAN+rVV10 was typically 40 to 50% narrower than HSE06's."]}, "run_times": {"relaxation_and_ground_state": ["The learned potential PET-OMat, first guess at the structure, which DFT may not use (78 atoms): 35 s on 4 vCPUs (Intel Xeon).", "r²SCAN+rVV10 single point, 3 runs (78 atoms, 12 k-points): from 11 s to 53 s (spin-polarised) on 16 vCPUs (Intel Xeon), summing to 1.7 min.", "r²SCAN+rVV10 relaxation, 4 runs (78 atoms): from 16 s (12 k-points, 2 steps) to 63 s (12 k-points, 14 steps) on 16 vCPUs (Intel Xeon), summing to 2.7 min.", "r²SCAN+rVV10 single point with band energies, 3 runs (78 atoms, 12 k-points): from 8 s (bands at 15 k-points) to 56 s (bands at 68 k-points) on 16 vCPUs, summing to 1.8 min.", "r²SCAN+rVV10+SOC single point with band energies (78 atoms, 12 k-points, bands at 11 k-points): 56 s on 16 vCPUs (Intel Xeon).", "Together these used 1.9 vCPU-hours."]}}